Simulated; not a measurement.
{"formula": "K5Br4F", "space_group": "I4/mmm", "property": "effective masses", "method": {"name": "r²SCAN+rVV10 without spin–orbit coupling or phonons, as the bare bands' conductivity masses, averaged over each edge's carriers at 300 K", "program": "The DFT code and BoltzTraP2 26.3.1", "known_error": "In our tests against HSE06 with spin–orbit coupling, r²SCAN's mean masses were 8% off for the electrons of 12 semiconductors and 13% off for the holes of nine, which were mostly too light."}, "notes": ["A carrier's mass is the harmonic mean over directions.", "The distance to the next band is the least at one k-point, among the states within 0.1 eV of the edge.", "Spin–orbit coupling splits a degenerate valence top, and can make the holes' density-of-states mass lighter.", "Values are capped at 50 mₑ. A heavier mass is only rough, and the interpolation's noise can make it far too light.", "The remaining notes are on the crystal's structure and ground state.", "The gap of a halide in r²SCAN+rVV10 is typically 25 to 35% too narrow, by our tests."], "structure": {"cell": {"a": 4.534, "c": 31.358}, "sites": [["K", "2a", 0, 0, 0], ["K", "4e", 0, 0, 0.2002], ["K", "4e", 0, 0, 0.4137], ["Br", "4e", 0, 0, 0.0976], ["Br", "4e", 0, 0, 0.3049], ["F", "2b", 0, 0, 0.5]], "relaxed_in": "r²SCAN+rVV10", "starting_structure": "a calculated one from the Alexandria database"}, "values": {"electron_mass_mₑ": 0.56, "electron_masses_by_direction_mₑ": {"in the ab plane": 0.49, "along c": 0.76}, "electron_density_of_states_mass_mₑ": 0.54, "effective_density_of_conduction_states_at_300_K_per_cm3": 9.9e+18, "conduction_bottom_at": "Γ", "distance_to_the_next_conduction_band_eV": 0.79, "hole_mass_mₑ": 2.9, "hole_masses_by_direction_mₑ": {"in the ab plane": 2.0, "along c": "over 50"}, "hole_density_of_states_mass_mₑ": 4.6, "effective_density_of_valence_states_at_300_K_per_cm3": 2.5e+20, "valence_top_at": "Γ", "distance_to_the_next_valence_band_eV": 0.0}, "ground_state": {"method": "r²SCAN+rVV10", "program": "dft", "energy_above_hull_meV_per_atom": 71, "magnetic_order": "none"}, "notes_on_the_results": {"notes": ["Holes, whose edge lies at Γ: 1.96 mₑ in the ab plane and 670 along c, with a harmonic mean of 2.94. Their density-of-states mass, with all bands and valleys, is 4.61 mₑ. Two bands meet at the edge, to within 5 meV."]}, "run_times": {"this_property": ["r²SCAN+rVV10 single point with band energies, 2 runs (10 atoms, 25 k-points): 15 s (bands at 30 k-points) and 18 s (bands at 37 k-points) on 4 vCPUs (Intel Xeon).", "r²SCAN+rVV10 single point with band energies, 3 runs (10 atoms, 25 k-points): from 7 s (bands at 48 k-points) to 12 s (bands at 320 k-points) on 16 vCPUs, summing to 30 s.", "BoltzTraP2, band interpolation and Boltzmann transport (10 atoms, 8 bands, 95 irreducible k-points): 4 s on 4 vCPUs (AMD EPYC).", "Together these used 10 vCPU-minutes."]}}